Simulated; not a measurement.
{"formula": "Sr2BiAlO6", "space_group": "I4/m", "property": "spin–orbit splittings at the band edges", "method": {"name": "r²SCAN with spin–orbit coupling", "program": "dft", "known_error": "In our tests on 11 semiconductors with no atom heavier than tellurium, r²SCAN's split-off energies were typically 5% under the measured ones (in Carrier and Wei, arXiv:cond-mat/0403409), while its gaps are usually too narrow, and its spin splittings have had only one test against measurement (Sakano et al., arXiv:1205.3005)."}, "notes": ["The bands, and so the gap, were made self-consistent with spin–orbit coupling, with no atom moved.", "The crystal has an inversion, which with time reversal keeps every level twofold, so no band's spins are split.", "The remaining notes are on the crystal's structure and ground state.", "The gap in r²SCAN is typically 20 to 30% too narrow, by our tests."], "structure": {"cell": {"a": 5.571, "c": 8.066}, "sites": [["Sr", "4d", 0, 0.5, 0.25], ["Bi", "2a", 0, 0, 0], ["Al", "2b", 0, 0, 0.5], ["O", "4e", 0, 0, 0.259], ["O", "8h", 0.2181, 0.3038, 0]], "relaxed_in": "r²SCAN", "starting_structure": "a calculated one from the Alexandria database"}, "values": {"r²SCAN_gap_without_the_coupling_eV": 1.39, "r²SCAN_gap_with_the_coupling_eV": 1.42, "valence_top_at": "Γ", "conduction_bottom_at": "Γ", "valence_spin_splitting_meV": 0, "valence_spin_splitting_coefficient_α_eV_Å": 0, "conduction_spin_splitting_meV": 0, "conduction_spin_splitting_coefficient_α_eV_Å": 0}, "ground_state": {"method": "r²SCAN", "program": "dft", "energy_above_hull_meV_per_atom": 23, "magnetic_order": "none"}, "notes_on_the_results": {"notes": ["Without the coupling, neither edge is a threefold level that lies clear of the other bands, so no split-off energy is given."]}, "run_times": {"this_property": ["r²SCAN+SOC single point with band energies (10 atoms, 4×4×4 k-mesh, with a search for the band edges over many further k-points): 8 s on 16 vCPUs (AMD EPYC)."]}}